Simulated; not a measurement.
{"series": "Ni on Al's site in Al2O3, at each charge, as a scatterer of heat", "what_changes": "the charge", "about": "These values are gathered from the members' own records, and the series may have further members that aren't given here. A pair of members is compared in the methods that have both. The methods disagree on it if two put it in opposite orders, each by more than any stated margin, and it's otherwise too close to tell if one is within that margin. Signs are counted likewise. A percentage is null where the mean size is within the margin. Agreement between methods doesn't show that they're right.", "quantities": [{"quantity": "the thermal resistivity that 1e20 defects per cm³ add at 300 K, in m K/kW", "methods_and_checks": ["Each value is from VASP's force constants in that method, our T-matrix for one defect, and phono3py's Boltzmann equation, with our own sum over the three lowest branches. HSE06 and PBEsol take part of their force constants from r²SCAN, so the three aren't independent. Scattering by free carriers is left out, and for dopants that give them the measured added resistivity is typically four times r²SCAN's. For other impurities r²SCAN's is typically off by a factor of 1.6, either way. Both missed our pass mark of 1.5. Defects nearly always lower the conductivity, so the tally of signs says little here."], "members": [{"member": "a charge of +1", "r²SCAN": 2.51, "HSE06": 2.5, "PBEsol": 2.73}, {"member": "a charge of −1", "r²SCAN": 4.33, "HSE06": 4.14, "PBEsol": 4.65}], "agreement": {"all methods": {"on_each_member's_sign": {"agree": 2, "disagree": 0}, "on_each_pair's_order": {"agree": 1, "disagree": 0}}, "HSE06 against r²SCAN": {"on_each_member's_sign": {"agree": 2, "disagree": 0}, "on_each_pair's_order": {"agree": 1, "disagree": 0}, "mean_difference": -0.1, "mean_absolute_difference_as_percent_of_the_mean_size": 2.9, "mean_absolute_difference_in_changes_between_members_as_percent_of_their_mean_size": 9.9}, "PBEsol against r²SCAN": {"on_each_member's_sign": {"agree": 2, "disagree": 0}, "on_each_pair's_order": {"agree": 1, "disagree": 0}, "mean_difference": 0.27, "mean_absolute_difference_as_percent_of_the_mean_size": 7.9, "mean_absolute_difference_in_changes_between_members_as_percent_of_their_mean_size": 5.5}}}, {"quantity": "the fall in the conductivity, as a mean over directions, at 300 K with 1e20 defects per cm³, in per cent", "methods_and_checks": ["Each value is from VASP's force constants in that method, our T-matrix for one defect, and phono3py's Boltzmann equation, with our own sum over the three lowest branches. HSE06 and PBEsol take part of their force constants from r²SCAN, so the three aren't independent. Scattering by free carriers is left out, and for dopants that give them the measured added resistivity is typically four times r²SCAN's. For other impurities r²SCAN's is typically off by a factor of 1.6, either way. Both missed our pass mark of 1.5. Defects nearly always lower the conductivity, so the tally of signs says little here."], "members": [{"member": "a charge of +1", "r²SCAN": 8.9, "HSE06": 8.4, "PBEsol": 8.9}, {"member": "a charge of −1", "r²SCAN": 14.4, "HSE06": 13.2, "PBEsol": 14.3}], "agreement": {"margin": 1.0, "all methods": {"on_each_member's_sign": {"agree": 2, "disagree": 0}, "on_each_pair's_order": {"agree": 1, "disagree": 0}}, "HSE06 against r²SCAN": {"on_each_member's_sign": {"agree": 2, "disagree": 0}, "on_each_pair's_order": {"agree": 1, "disagree": 0}, "mean_difference": -0.85, "mean_absolute_difference_as_percent_of_the_mean_size": 7.3, "mean_absolute_difference_in_changes_between_members_as_percent_of_their_mean_size": 12.7}, "PBEsol against r²SCAN": {"on_each_member's_sign": {"agree": 2, "disagree": 0}, "on_each_pair's_order": {"agree": 1, "disagree": 0}, "mean_difference": -0.05, "mean_absolute_difference_as_percent_of_the_mean_size": 0.4, "mean_absolute_difference_in_changes_between_members_as_percent_of_their_mean_size": 1.8}}}, {"quantity": "the guest's mean stiffness against being moved alone, as a change in per cent from that of the atom that it replaces", "methods_and_checks": ["Each value is from VASP's force constants in that method, our T-matrix for one defect, and phono3py's Boltzmann equation, with our own sum over the three lowest branches. HSE06 and PBEsol take part of their force constants from r²SCAN, so the three aren't independent. Scattering by free carriers is left out, and for dopants that give them the measured added resistivity is typically four times r²SCAN's. For other impurities r²SCAN's is typically off by a factor of 1.6, either way. Both missed our pass mark of 1.5."], "members": [{"member": "a charge of +1", "r²SCAN": 61.0, "HSE06": 75.0, "PBEsol": 61.0}, {"member": "a charge of −1", "r²SCAN": -18.0, "HSE06": -15.0, "PBEsol": -19.0}], "agreement": {"margin": 2.0, "all methods": {"on_each_member's_sign": {"agree": 2, "disagree": 0}, "on_each_pair's_order": {"agree": 1, "disagree": 0}}, "HSE06 against r²SCAN": {"on_each_member's_sign": {"agree": 2, "disagree": 0}, "on_each_pair's_order": {"agree": 1, "disagree": 0}, "mean_difference": 8.5, "mean_absolute_difference_as_percent_of_the_mean_size": 21.5, "mean_absolute_difference_in_changes_between_members_as_percent_of_their_mean_size": 13.9}, "PBEsol against r²SCAN": {"on_each_member's_sign": {"agree": 2, "disagree": 0}, "on_each_pair's_order": {"agree": 1, "disagree": 0}, "mean_difference": -0.5, "mean_absolute_difference_as_percent_of_the_mean_size": 1.3, "mean_absolute_difference_in_changes_between_members_as_percent_of_their_mean_size": 1.3}}}]}